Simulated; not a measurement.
{"formula": "Tl2WCl6", "space_group": "I4/mmm", "property": "altermagnetism and spin splitting", "method": {"name": "r²SCAN+U+rVV10 (U = 3 eV on W)", "program": "dft", "known_error": "Its classing of a given order agreed with a second analysis for all 137 antiferromagnets in our tests, so it is as sure as the calculated order and structure."}, "notes": ["The values leave out spin–orbit coupling.", "The remaining notes are on the crystal's structure and ground state.", "The magnetic orders were compared without spin–orbit coupling, which is strong on W, and can change which is lowest.", "r²SCAN+U+rVV10 can choose the wrong magnetic order, or give one to a crystal that really has none.", "With a U, an order of the d orbitals can distort a crystal far more than it really does."], "caution": "The crystal's structure or ground state is in some doubt; see the notes after the results.", "structure": {"cell": {"a": 6.8, "c": 10.164}, "sites": [["Tl", "4d", 0, 0.5, 0.25], ["W", "2a", 0, 0, 0], ["Cl", "4e", 0, 0, 0.239], ["Cl", "8h", 0.2467, 0.2467, 0]], "relaxed_in": "r²SCAN+U+rVV10 (U = 3 eV on W)", "starting_structure": "a calculated one from the Materials Project"}, "values": {"is_altermagnet": false, "largest_spin_moment_within_a_sphere_μB": 1.24}, "ground_state": {"method": "r²SCAN+U+rVV10", "program": "dft", "energy_above_hull_meV_per_atom": 0, "magnetic_order": "antiferromagnetic"}, "notes_on_the_results": {"notes": ["In the calculated order, spins are parallel out to 6.80 Å, and opposed in all of the W–W pairs at 7.00 Å and in none at 9.62 Å. The real crystal's pattern can be another.", "It isn't an altermagnet, since a translation takes one spin's atoms to the other's, which makes the two spins' bands the same at every k-point. None of the orders that were searched is one.", "The remaining notes are on the crystal's structure and ground state.", "The crystal's relaxation began in space group Fm-3m with 9 atoms in the primitive cell, and didn't keep that symmetry.", "The gap in r²SCAN+U+rVV10 may be too narrow, but a U on Mo or W can also open a gap in a crystal that is really a metal."]}}